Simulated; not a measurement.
{"property": "capture of carriers at a defect's level", "host": "α-quartz SiO₂", "formula": "SiO2", "space_group": "P3_221", "defect": "S on a site of O next to an interstitial Na", "symbol": "S_O–Na_i", "level": "(0/-1)", "method": "Every value is calculated by DFT, and not measured, in our plane-wave PAW DFT code. Each is under its method's name: the screened hybrid HSE06; DD-r²SCAN, which is r²SCAN with a share of 1/ε∞ = 0.417 of unscreened exact exchange; the middle-range hybrid HISS; or plain r²SCAN, whose gap is too narrow. The cell has 144 sites, on r²SCAN's lattice, with one mean-value k-point and smooth cutoffs centred on 510 eV (HSE06 and HISS) and 540 eV (DD-r²SCAN and r²SCAN). Each charge's start came from a search of many sites, shapes and spins in r²SCAN and HSE06, on an earlier build. HSE06 relaxed those starts. To find two states that a downhill path joins, one charge's structure is then given the other charge and relaxed. Each method relaxed both states at those spins, and followed each along the line through the minima, with closed shells kept unpolarised. Lower electronic states were searched for at both minima's structures, and not at the other points. The points take a looser SCF tolerance than the default, which moved a test's energy by under 0.2 meV. Where the carrier leaves its orbital on the defect, the difference of the two curves is extended as a straight line. Levels have Kumagai and Oba's correction (Phys. Rev. B 89, 195205), and count from that method's own band edges. The ions beyond the cell are added, as a second vibration that a point charge displaces, to the relaxation energies, Huang–Rhys factors, light, barriers and cross-sections. Cross-sections follow Alkauskas, Yan and Van de Walle (Phys. Rev. B 90, 075202), on each method's anharmonic curves. All take HSE06's electron–phonon coupling with the bands within 26 meV of the edge, uncorrected for the cell's charge, and a point charge's Sommerfeld factor at HSE06's harmonic mean mass. That analysis is by our own code. There is no spin–orbit coupling, dispersion term, vibrational entropy or narrowing of the gap by vibrations.", "lab_check": {"result": "This kind missed most of the marks that were set before it was compared with measurements. Only its levels passed. The figures are HSE06's, mostly for Si, Ge and GaN, and no gate oxide or silicon nitride was checked.", "levels": "Passed in HSE06 and DD-r²SCAN, and missed in the other two. 55 of 57 were found, and missed by 0.13 eV on average (10% of the gap), and by up to 0.67. DD-r²SCAN's missed by 0.13, HISS's by 0.18 and r²SCAN's by 0.28. Differences within a host missed by 0.14 eV, which is 90% of their mean size, though those over 0.2 eV had the right sign in 93% of pairs. The only three in oxides (Ga₂O₃ and ZnO) were all about 0.4 eV too shallow (34 to 71% of their depth). HSE06's gaps of GaN and AlN are 8% too narrow, and the other hybrids' 5 to 16% too wide. Oxides' gaps may be further off.", "relaxation_energies": "Missed. 20 were too large by 0.17 eV on average (53% of the measured mean), as an offset and not a factor, and the other hybrids' were larger still. In GaN about 0.07 eV of that comes from how the measured ones are defined. Changes within a host were good to 28%, and those over 0.1 eV had the right sign in 96% of pairs. Ten phonon energies were 37% too low, largely as they leave out the ions beyond the cell.", "light": "Missed. All 16 energies were too low, by 0.45 eV on average (17%; DD-r²SCAN's missed by 12% and HISS's by 11%) and by up to 1.3 in ZnO, though changes over 0.2 eV within a host all had the right sign. Ten widths in GaN were within 11% on average, but their order was unreliable.", "cross_sections": "Missed badly. 30 of 44 got a value. The 16 that release under three times their relaxation energy were off by a median factor of 10, and by up to 10⁵. The other 14 were off by a median factor of about 6,000, and by up to 10¹⁰ or more, nearly all too low, as were all 7 at attractive centres.", "barriers": "Missed. The cross-sections' own had a value for only 11, which missed by 0.02 eV on average, or as much as their size. Of the 16 classical barriers on the curves, 8 were under 0.1 eV, and the rest were 0.12 to 2.3 eV. So a high barrier or a small cross-section here doesn't show that the real capture is slow."}, "known_error": "A random sample, of 69 levels of 25 defects, was repeated in HSE06 in a cell about twice as large, at one k-point. In gaps over 2 eV the levels moved by 0.3% of the gap on average, the relaxation energies by 1.5% of their mean and the barriers by 5% of theirs. In narrower gaps those were 1.3%, 7% and 27%, the last mostly in a few cases. Cross-sections typically moved under twofold, but at worst by over 10⁵ (in Ge). By the later, fuller set of those repeats, about one in nine distances between the minima, and one in seven Huang–Rhys factors, moved by 10% or more. Searching 26 crossings in all coordinates changed their barriers by about 20% of their mean, and lowered 5 by over 0.1 eV. In a small cell, VASP's HSE06 repeated 172 sums of the two relaxation energies to 0.3% of their mean in the wider gaps, and to 0.5% in the narrower. In one more it ended in another electronic state, and was 55% higher. A barrier that rests on an extended curve is rough. Searching 61 defects again, with three times the random moves, found a lower state at 7 of their 183 stable charges (4%).", "definitions": "Q is the mass-weighted distance along the straight line from the higher charge's minimum (x = 0) to the lower's (x = 1). A charge's relaxation energy is its energy at the other's structure above its own minimum. Its phonon energy is from the cell's curvature along Q about that minimum, and its Huang–Rhys factor counts the phonons in its relaxation. A barrier on the curves is the least classical energy at which the two states meet, with the carrier at its band's edge. Tunnelling or a crossing off the line can make a real activation energy far lower, and a repulsive centre's field adds to it. Marcus's is (released − λ)²/4λ, for the mean relaxation energy λ, where the two are within twofold. A capture is inverted if it releases more than the final charge's relaxation energy. Light's energies are vertical ones, between the level and that band's edge. They're given where they lie in the gap and both charges keep the carrier on the defect, and don't show that it glows. A width is at half height, for a Gaussian. It takes one vibration along the line for all those in the cell, and so is narrower than they would give wherever soft and stiff ones both take part. A cross-section is for direct capture by many phonons alone, into one final structure, and is the coefficient over √(3kT/m), with the density-of-states mass. It leaves out capture through excited or hydrogen-like states, other vibrations, Auger capture and light, so a real one can be far larger. The carrier is taken to be in its band, though many oxides trap holes by themselves. A host's atom between the sites, with an empty site beside it, has sometimes just swung aside by about 1 Å, with its bonds whole. A small v is a vacancy.", "notes_with_values_in_HSE06_unless_they_name_another_method": ["Some of these results are doubtful; see the notes after them."], "band_gap_eV": {"HSE06": 7.82, "DD-r²SCAN": 10.58, "HISS": 8.97, "r²SCAN": 6.61}, "level_above_valence_band_eV": {"HSE06": 6.61, "DD-r²SCAN": 8.62, "HISS": 7.52, "r²SCAN": 5.79}, "distance_between_the_minima_u½Å": {"HSE06": 3.21, "DD-r²SCAN": 3.31, "HISS": 3.28, "r²SCAN": 3.17}, "longest_move_of_an_atom_Å": {"HSE06": 0.3, "DD-r²SCAN": 0.29, "HISS": 0.3, "r²SCAN": 0.35}, "part_of_each_relaxation_energy_from_ions_beyond_the_cell_eV": 0.33, "states": [{"charge": 0, "net_spin_μB": 1, "structure_in_HSE06": "One Na lies between the sites, with 5 O at 2.17 to 2.60 Å and 1 S at 2.69 Å. One S lies 0.50 Å from a 2-fold site of O, with 2 Si at 2.07 to 2.24 Å and 1 Na at 2.69 Å. Those two atoms are 2.69 Å apart.", "relaxation_energy_eV": {"HSE06": 1.84, "DD-r²SCAN": 1.96, "HISS": 1.96, "r²SCAN": 1.76}, "phonon_energy_meV": {"HSE06": 36, "DD-r²SCAN": 37, "HISS": 37, "r²SCAN": 35}, "Huang_Rhys_factor": {"HSE06": 45.0, "DD-r²SCAN": 47.0, "HISS": 47.0, "r²SCAN": 43.0}}, {"charge": -1, "net_spin_μB": 0, "structure_in_HSE06": "One Na lies between the sites, with 5 O at 2.16 to 2.69 Å and 1 S at 2.65 Å. One O lies between the sites, with 2 Si at 1.56 to 1.98 Å and 1 Na at 2.21 Å. One S lies 0.50 Å from a 2-fold site of O, with 2 Si at 2.04 to 2.44 Å and 1 Na at 2.65 Å. A 2-fold site of O is empty, 2.97 Å from the Na, 1.09 Å from the O and 2.88 Å from the S.", "relaxation_energy_eV": {"HSE06": 1.65, "DD-r²SCAN": 1.82, "HISS": 1.81, "r²SCAN": 1.47}, "phonon_energy_meV": {"HSE06": 34, "DD-r²SCAN": 34, "HISS": 34, "r²SCAN": 33}, "Huang_Rhys_factor": {"HSE06": 42.0, "DD-r²SCAN": 47.0, "HISS": 46.0, "r²SCAN": 37.0}}], "electron_capture": {"reaction": "S_O–Na_i(0) + e⁻ → S_O–Na_i(-1)", "centre": "neutral", "energy_released_eV": {"HSE06": 1.21, "DD-r²SCAN": 1.96, "HISS": 1.45, "r²SCAN": 0.82}, "barrier_on_the_curves_eV": {"HSE06": 0.04, "DD-r²SCAN": 0.0, "HISS": 0.02}, "Marcus's_barrier_eV": {"HSE06": 0.04, "DD-r²SCAN": 0.0, "HISS": 0.02, "r²SCAN": 0.1}, "emitted_light_eV": {"DD-r²SCAN": 0.14}, "absorbed_light_that_frees_the_carrier_eV": {"HSE06": 3.04, "DD-r²SCAN": 3.92, "HISS": 3.41, "r²SCAN": 2.58}, "doubts_on_the_cross_section": "A value over 8.7e-14 cm² passes what s-wave scattering allows at 300 K, so it only shows that the capture is very fast.", "direct_multiphonon_cross_section_at_300_K_cm²": {"HSE06": 3.7e-14, "DD-r²SCAN": 1.2e-13, "HISS": 6.1e-14, "r²SCAN": 4.9e-15}, "its_range_among_the_hybrids_in_decades": 0.5, "in_HSE06": {"coupling_eV_per_u½Å": 0.095, "coupling_taken_at": "S_O–Na_i(-1)", "Sommerfeld_factor_at_300_K": 1.0, "coefficient_at_300_K_cm³_per_s": 6.1e-07, "cross_section_cm²": {"150 K": 4.7e-14, "450 K": 3.2e-14}, "its_activation_energy_near_300_K_eV": -0.01}}, "hole_capture": {"reaction": "S_O–Na_i(-1) + h⁺ → S_O–Na_i(0)", "centre": "attractive", "energy_released_eV": {"HSE06": 6.61, "DD-r²SCAN": 8.62, "HISS": 7.52, "r²SCAN": 5.79}, "barrier_rests_on_an_extended_curve_in": "HSE06, DD-r²SCAN, HISS and r²SCAN", "barrier_on_the_curves_eV": {"HSE06": "over 2.5", "DD-r²SCAN": "over 2.5", "HISS": "over 2.5", "r²SCAN": "over 2.5"}, "Marcus's_barrier_eV": {"HSE06": "over 2.5", "DD-r²SCAN": "over 2.5", "HISS": "over 2.5", "r²SCAN": "over 2.5"}, "emitted_light_eV": {"HSE06": 4.78, "DD-r²SCAN": 6.66, "HISS": 5.57, "r²SCAN": 4.03}, "its_width_at_0_K_eV": {"HSE06": 0.7, "DD-r²SCAN": 0.72, "HISS": 0.72, "r²SCAN": 0.69}, "absorbed_light_that_frees_the_carrier_eV": {"DD-r²SCAN": 10.44}, "doubts_on_the_cross_section": "In HSE06 the capture releases over three times its relaxation energy, where one vibration gives far too little, and other routes usually take over. An attractive centre often captures much faster through its hydrogen-like states.", "direct_multiphonon_cross_section_at_300_K_cm²": {"HSE06": "under 1e-24", "DD-r²SCAN": "under 1e-24", "HISS": "under 1e-24", "r²SCAN": "under 1e-24"}, "in_HSE06": {"coupling_eV_per_u½Å": 0.012, "coupling_taken_at": "S_O–Na_i(0)", "Sommerfeld_factor_at_300_K": 63.0}}, "agreement_between_methods": {"the_level_lies": {"in the gap's upper half": "HSE06, DD-r²SCAN, HISS and r²SCAN"}, "the_lower_barrier_on_the_curves_is": {"the electron's": "HSE06, DD-r²SCAN, HISS and r²SCAN"}, "the_electron's_capture_is": {"not inverted": "HSE06, HISS and r²SCAN", "inverted": "DD-r²SCAN"}, "the_hole's_capture_is": {"inverted": "HSE06, DD-r²SCAN, HISS and r²SCAN"}, "range_of_λ_among_the_hybrids_as_percent_of_its_mean": 8}, "atoms_in_HSE06": {"orbital_that_takes_the_carrier": "By Löwdin's projections at x = 0.5 and one k-point, which can make like atoms differ, it has 65% on Si2 (mostly s), 10% on O2 (mostly p) and 7% on O4 (mostly p), and 2% on the half of the atoms that is furthest from the defect.", "bonds_and_near_distances_that_change_most_Å_from_0_to_-1": ["Na1–O2 2.484 → 2.213", "Si2–O2 1.732 → 1.982", "Si2–S1 2.239 → 2.439", "O4–Si2 1.693 → 1.798", "O3–Na1 2.596 → 2.687", "O1–Si2 1.703 → 1.786"], "columns": "atom | place at x = 0, in Å from the defect's middle | move to x = 1, in Å | moments at x = 0 and 1, in μB | Bader charges likewise", "nearest_atoms": ["Na1 | -0.13 0.56 -1.22 | 0.10 -0.06 0.07 | 0.00 0.00 | 0.88 0.87", "S1 | 0.13 -0.56 1.22 | 0.05 -0.07 0.02 | 0.03 0.00 | -1.43 -1.40", "Si1 | 1.53 0.88 1.69 | -0.04 -0.04 0.04 | 0.00 0.00 | 3.23 3.21", "O1 | -0.52 -1.56 -1.50 | 0.04 -0.02 -0.04 | 0.02 0.00 | -1.68 -1.68", "Si2 | 0.67 -2.04 -0.37 | 0.14 -0.20 -0.11 | 0.57 0.00 | 2.51 1.73", "O2 | 1.83 -0.96 -1.08 | -0.01 0.26 -0.16 | 0.12 0.00 | -1.69 -1.67", "O3 | -2.27 0.01 -2.58 | 0.03 0.01 -0.02 | 0.00 0.00 | -1.68 -1.68", "O4 | -0.29 -3.21 0.38 | -0.17 0.00 -0.06 | 0.10 0.00 | -1.68 -1.69", "O5 | 2.82 0.33 -3.05 | 0.13 0.04 -0.20 | 0.01 0.00 | -1.67 -1.67"]}, "curves_in_HSE06": {"columns": "x | Q in u½Å | the cell's energy in eV above its own minimum, of S_O–Na_i(0) | of S_O–Na_i(-1). Brackets mark a point that the curve leaves out, as one charge's electrons are changing their state there or before it, and a dash one that wasn't obtained.", "points": ["-1.99 | -6.38 | (2.334) | –", "-1.00 | -3.21 | 1.222 | (2.995)", "-0.62 | -2.00 | 0.577 | (2.575)", "-0.30 | -0.96 | 0.139 | (1.972)", "0.00 | 0.00 | 0.000 | 1.314", "0.25 | 0.80 | 0.099 | 0.781", "0.50 | 1.61 | 0.393 | 0.355", "0.75 | 2.41 | 0.867 | 0.089", "1.00 | 3.21 | 1.503 | 0.000", "1.31 | 4.22 | 2.492 | 0.137", "1.66 | 5.33 | 3.779 | 0.589", "2.03 | 6.51 | 5.289 | 1.384", "2.43 | 7.80 | (7.012) | 2.579"]}, "host_crystal": {"primitive_cell_Å": ["4.9192 0.0000 0.0000", "-2.4596 4.2602 0.0000", "0.0000 0.0000 5.4160"], "supercell_matrix": [[-2, 1, 0], [-2, -3, 0], [2, 1, 2]], "nearest_image_Å": 13, "means_over_directions_in_r²SCAN": {"optical_permittivity": 2.4, "static_permittivity": 4.5, "mean_longitudinal_optical_phonon_meV": 124}, "masses_of_one_band_and_valley_in_HSE06": {"electron": {"density_of_states": 0.49, "harmonic_mean": 0.49}, "hole": {"density_of_states": 4.2, "harmonic_mean": 3.0}}}, "notes_on_the_results": {"notes_with_values_in_HSE06_unless_they_name_another_method": ["This S_O–Na_i(-1) lies 1.08 eV above the lowest that was found at that charge, and so is metastable. The level between the two charges' lowest states is at 5.54 eV from the valence band's edge.", "A level that involves a strongly relaxed state can depend on the cell. "]}, "run_times": ["HSE06 relaxation and search for lower electronic states in our DFT code, 4 runs (145 atoms): 18 to 37 s each on one H100.", "HSE06 in our DFT code: both charges' relaxations, the points of both curves, and the searches for lower electronic states (145 atoms): 127 s on one H100.", "HSE06 relaxation of the perfect supercell, and band edges in the primitive cell, in our DFT code (144 atoms): 15 s on one H200.", "HSE06 electron–phonon couplings with the band edges in our DFT code (145 atoms): 115 s on one H100.", "DD-r²SCAN in our DFT code: both charges' relaxations, the points of both curves, and the searches for lower electronic states (145 atoms): 237 s on one H100.", "DD-r²SCAN relaxation of the perfect supercell, and band edges in the primitive cell, in our DFT code (144 atoms): 14 s on one H200.", "HISS in our DFT code: both charges' relaxations, the points of both curves, and the searches for lower electronic states (145 atoms): 232 s on one H100.", "HISS relaxation of the perfect supercell, and band edges in the primitive cell, in our DFT code (144 atoms): 24 s on one H200.", "r²SCAN in our DFT code: both charges' relaxations, the points of both curves, and the searches for lower electronic states (145 atoms): 639 s on 32 vCPUs (AMD EPYC 9755).", "r²SCAN relaxation of the perfect supercell, and band edges in the primitive cell, in our DFT code (144 atoms): 10 s on 32 vCPUs (AMD EPYC)."]}